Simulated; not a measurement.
{"formula": "C16H20F12O4", "space_group": "P-1", "property": "band gap", "method": {"name": "HSE06, without phonons or spin–orbit coupling, but for the values that name the coupling", "program": "dft", "known_error": "In our tests on crystals of molecules or rare-gas atoms, HSE06's gap was 2 to 4.6 eV narrower than our G₀W₀'s and 3.8 narrower than one measured band gap, though 0.3 above one edge of absorption."}, "structure": {"cell": {"a": 5.399, "b": 9.457, "c": 9.636, "alpha": 99.64, "beta": 104.06, "gamma": 93.23}, "sites": [["C", "2i", 0.0462, 0.4346, 0.3046], ["C", "2i", 0.0624, 0.3736, 0.1476], ["C", "2i", 0.128, 0.215, 0.1373], ["C", "2i", 0.2313, 0.6156, 0.0906], ["C", "2i", 0.2753, 0.4602, 0.1088], ["C", "2i", 0.3118, 0.142, 0.5474], ["C", "2i", 0.3204, 0.0844, 0.6867], ["C", "2i", 0.4452, 0.8513, 0.1927], ["H", "2i", 0.0694, 0.6557, 0.129], ["H", "2i", 0.1535, 0.0863, 0.4579], ["H", "2i", 0.1487, 0.1075, 0.7243], ["H", "2i", 0.2695, 0.8736, 0.227], ["H", "2i", 0.2877, 0.2566, 0.563], ["H", "2i", 0.3127, 0.4024, 0.0094], ["H", "2i", 0.322, 0.9673, 0.6684], ["H", "2i", 0.438, 0.8934, 0.0927], ["H", "2i", 0.4505, 0.4641, 0.1947], ["H", "2i", 0.4899, 0.1282, 0.5142], ["O", "2i", 0.1888, 0.627, 0.9381], ["O", "2i", 0.4573, 0.6982, 0.1654], ["F", "2i", 0.0241, 0.4308, 0.6866], ["F", "2i", 0.0481, 0.87, 0.8307], ["F", "2i", 0.1272, 0.6438, 0.6538], ["F", "2i", 0.1357, 0.161, -0.0001], ["F", "2i", 0.2729, 0.4405, 0.4011], ["F", "2i", 0.3571, 0.203, 0.2248]], "relaxed_in": "r²SCAN+rVV10", "starting_structure": "a measured one from the Crystallography Open Database"}, "values": {"band_gap_eV": 8.09, "gap_type": "direct", "valence_top_at": "Γ", "conduction_bottom_at": "Γ", "least_direct_gap_eV": 8.09, "band_gap_with_spin_orbit_eV": 8.09}, "ground_state": {"method": "r²SCAN+rVV10", "program": "dft", "energy_above_hull_meV_per_atom": 273, "band_gap_eV": 6.84, "magnetic_order": "none"}, "notes_on_the_results": {"notes": ["Spin–orbit coupling doesn't change the gap in r²SCAN on this structure, and so is taken not to change HSE06's.", "The remaining notes are on the crystal's structure and ground state.", "Its volume ends 7% smaller than in the measured structure from which it began. The calculation leaves out thermal and zero-point expansion."]}, "run_times": {"this_property": ["HSE06 single point with band energies (52 atoms, 12 k-points, bands at 4 k-points): 41 s on 16 vCPUs (Intel Xeon).", "r²SCAN single point, 2 runs (52 atoms): 5 s (20 k-points) and 16 s (84 k-points) on 16 vCPUs (Intel Xeon).", "r²SCAN single point with band energies, 2 runs (52 atoms, 20 k-points): 7 s (bands at 16 k-points) and 14 s (bands at 68 k-points) on 16 vCPUs (Intel Xeon).", "r²SCAN+SOC single point with band energies (52 atoms, 20 k-points, with a search for the band edges over many further k-points): 21 s on 16 vCPUs (Intel Xeon).", "Together these used 28 vCPU-minutes.", "Of these, the runs added for a study of the band edges with spin–orbit coupling (methods run: r²SCAN, r²SCAN+SOC) used 17 vCPU-minutes.", "A calculation may also rest on runs that weren't added for it."]}}